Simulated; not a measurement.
{"material": "Pt(111) on NiSi(011) (MnP structure)", "family": "metal films on ceramics with which they would react", "design": {"metal": "Pt(111)", "substrate": "NiSi(011)"}, "interface": "Pt(111) on NiSi(011) (MnP structure)", "metal_structure": "fcc", "model": "A clean film on a clean face, at 0 K. It is strained to a common cell with at least six of its atoms to a layer, and never to a smaller one or a multiple of that, even where the two lattices match, so it usually meets the face at many different sites. The work of adhesion is the work to part them, or twice the metal's surface energy if that is less. The contact angle follows from it by the Young–Dupré equation.", "method": "r²SCAN+rVV10 with PAW at 450 eV, in the DFT code. The learned potential PET-MAD searched for the face's reconstruction and the film's placing, and DFT relaxed the lowest that it found, with the ceramic's lower half held and the film's outer layers rigid. There is no dipole correction. Each material's crystal and surface energy, and an insulator's band edges, were calculated once beforehand, and aren't among this design's timed runs.", "check_against_measurements": {"summary": "This method failed its check. On 45 pairs that would react, changes in the work of adhesion were 1.3 J/m² from those of liquid drops, mostly read at second hand, where 0.45 was allowed and predicting none gives 0.94. Under half of the large changes had the right sign. The drops' works were divided by 0.78, for temperature. A real drop lies on the products of its reaction, while this film lies on the unreacted crystal. The angle was not scored, and the height and any barrier are unchecked.", "properties": {}}, "work_of_adhesion_J_per_m2": 4.05, "work_to_part_J_per_m2": 4.05, "work_to_part_before_sides_relax_J_per_m2": 4.24, "work_to_part_by_PET_MAD_J_per_m2": 3.4, "given_back_as_sides_relax_J_per_m2": {"film": 0.12, "ceramic": 0.07}, "contact_angle_degrees": 22, "metal_surface_energy_J_per_m2": 2.1, "ceramic_surface_energy_mean_of_both_faces_J_per_m2": 1.97, "first_layer_above_highest_ceramic_atom_angstrom": 1.74, "first_layer_to_nearest_ceramic_atom": {"Pt–Si": {"least_angstrom": 2.26, "mean_angstrom": 2.42, "film_atoms": 15, "film_atoms_near_the_least": 14, "near_means_within_angstrom": 0.35}, "Pt–Ni": {"least_angstrom": 2.64, "mean_angstrom": 2.91, "film_atoms": 15, "film_atoms_near_the_least": 11, "near_means_within_angstrom": 0.35}}, "in_the_top_angstrom_of_a_cell_of_the_bare_face": "2 Si and 4 Ni", "area_angstrom2": 99.2, "film_principal_strains": [0.0031, -0.0122], "angle_as_laid_between_film_shortest_in_plane_bond_and_face_shortest_repeat_degrees": 9.0, "k_mesh": [3, 2, 1], "crystals": ["NiSi is indexed in Pnma, with a = 5.106 Å, b = 3.337 Å, c = 5.549 Å, as DFT relaxed it. It started from the Crystallography Open Database's entry 2300558, which PET-MAD relaxed first."], "structure_relaxed_by_PET_MAD": {"cell_angstrom": [[5.106, 6.475, 0.0], [-10.213, 6.475, 0.0], [0.0, 0.0, 27.132]], "elements": ["Si", "Si", "Si", "Si", "Si", "Si", "Ni", "Ni", "Ni", "Ni", "Ni", "Ni", "Ni", "Ni", "Ni", "Ni", "Ni", "Ni", "Si", "Si", "Si", "Si", "Si", "Si", "Si", "Si", "Si", "Si", "Si", "Si", "Ni", "Ni", "Ni", "Ni", "Ni", "Ni", "Ni", "Ni", "Ni", "Ni", "Ni", "Ni", "Si", "Si", "Si", "Si", "Si", "Si", "Si", "Si", "Si", "Si", "Si", "Si", "Ni", "Ni", "Ni", "Ni", "Ni", "Ni", "Ni", "Ni", "Ni", "Ni", "Ni", "Ni", "Si", "Si", "Si", "Si", "Si", "Si", "Pt", "Pt", "Pt", "Pt", "Pt", "Pt", "Pt", "Pt", "Pt", "Pt", "Pt", "Pt", "Pt", "Pt", "Pt", "Pt", "Pt", "Pt", "Pt", "Pt", "Pt", "Pt", "Pt", "Pt", "Pt", "Pt", "Pt", "Pt", "Pt", "Pt", "Pt", "Pt", "Pt", "Pt", "Pt", "Pt", "Pt", "Pt", "Pt", "Pt", "Pt", "Pt", "Pt", "Pt", "Pt", "Pt", "Pt", "Pt", "Pt", "Pt", "Pt", "Pt", "Pt", "Pt", "Pt", "Pt", "Pt", "Pt", "Pt", "Pt"], "positions_angstrom": [[-1.682, 9.286, 5.5], [-6.788, 9.286, 5.5], [-1.682, 2.811, 5.5], [-5.974, 6.049, 5.501], [4.239, 6.049, 5.501], [-0.868, 6.049, 5.501], [-5.103, 7.994, 6.281], [0.003, 1.52, 6.281], [0.003, 7.994, 6.281], [-2.553, 11.231, 6.278], [2.553, 4.756, 6.278], [-2.553, 4.756, 6.278], [-5.17, 4.122, 6.485], [-5.17, 10.596, 6.485], [-0.064, 4.122, 6.485], [-2.487, 7.359, 6.486], [-7.593, 7.359, 6.486], [2.62, 7.359, 6.486], [-9.283, 6.051, 7.211], [0.93, 6.051, 7.211], [-4.177, 6.051, 7.211], [-3.479, 9.289, 7.211], [1.627, 2.815, 7.211], [-3.479, 2.815, 7.211], [-6.713, 4.282, 8.248], [-6.713, 10.757, 8.248], [-1.606, 4.282, 8.248], [-0.946, 7.519, 8.248], [-6.053, 7.519, 8.248], [-0.946, 1.044, 8.248], [-5.066, 9.448, 8.989], [0.041, 2.973, 8.989], [0.041, 9.448, 8.989], [-7.7, 6.211, 8.989], [2.513, 6.211, 8.989], [-2.594, 6.211, 8.989], [-5.136, 5.642, 9.333], [-5.138, 12.134, 9.352], [-0.014, 5.645, 9.334], [-2.54, 8.892, 9.313], [-7.625, 8.891, 9.336], [-2.513, 2.426, 9.314], [-4.198, 7.57, 10.121], [-9.262, 7.58, 10.147], [0.952, 7.587, 10.063], [-3.505, 10.81, 10.156], [1.616, 4.32, 10.174], [-3.514, 4.315, 10.171], [-0.932, 9.242, 11.036], [-6.048, 9.187, 11.138], [-0.93, 2.726, 11.091], [-6.731, 5.967, 11.104], [3.476, 5.929, 11.121], [-1.632, 5.881, 11.04], [-5.053, 11.094, 11.938], [0.055, 4.664, 11.913], [-5.042, 4.664, 11.928], [-2.597, 7.888, 11.75], [-7.734, 7.898, 11.912], [2.48, 7.904, 11.812], [-2.489, 10.508, 12.141], [2.581, 4.064, 12.213], [-2.541, 4.004, 12.18], [-0.079, 7.263, 11.991], [-5.139, 7.236, 12.165], [-0.046, 0.776, 12.136], [-4.168, 9.148, 12.887], [0.801, 2.758, 12.908], [0.714, 9.171, 12.916], [-8.507, 5.981, 12.94], [1.636, 6.123, 12.892], [-3.22, 6.059, 12.908], [-6.292, 10.959, 14.542], [-4.665, 13.143, 14.775], [-7.308, 13.538, 14.621], [-10.063, 13.936, 14.624], [-2.819, 15.253, 14.65], [-5.67, 15.676, 14.775], [-8.29, 16.151, 14.793], [-11.078, 16.581, 14.503], [-3.57, 10.572, 14.668], [-3.943, 17.759, 14.707], [-6.642, 18.267, 14.498], [-9.444, 18.721, 14.854], [-1.851, 12.71, 14.682], [-7.638, 20.887, 14.467], [-0.191, 14.838, 14.75], [-5.1, 9.947, 17.04], [-3.403, 12.087, 17.075], [-6.15, 12.503, 17.048], [-8.868, 12.955, 17.041], [-1.702, 14.249, 17.073], [-4.421, 14.683, 17.101], [-7.163, 15.092, 17.1], [-9.895, 15.532, 17.026], [-12.583, 15.954, 16.978], [-2.715, 16.839, 17.037], [-5.464, 17.287, 17.056], [-8.174, 17.708, 17.094], [-10.923, 18.105, 17.085], [-6.483, 19.853, 16.965], [-9.178, 20.308, 17.093], [-3.89, 8.917, 19.365], [-2.187, 11.076, 19.365], [-4.911, 11.507, 19.365], [-7.634, 11.939, 19.365], [-0.485, 13.234, 19.365], [-3.209, 13.666, 19.365], [-5.932, 14.097, 19.365], [-8.656, 14.529, 19.365], [-11.379, 14.96, 19.365], [-1.506, 15.824, 19.365], [-4.23, 16.255, 19.365], [-6.953, 16.687, 19.365], [-9.677, 17.119, 19.365], [-5.251, 18.845, 19.365], [-7.975, 19.277, 19.365], [-6.386, 10.932, 21.632], [-4.684, 13.09, 21.632], [-7.407, 13.522, 21.632], [-10.131, 13.953, 21.632], [-2.982, 15.248, 21.632], [-5.705, 15.68, 21.632], [-8.429, 16.112, 21.632], [-11.152, 16.543, 21.632], [-3.663, 10.5, 21.632], [-4.003, 17.838, 21.632], [-6.726, 18.27, 21.632], [-9.45, 18.701, 21.632], [-1.96, 12.658, 21.632], [-7.748, 20.86, 21.632], [-0.258, 14.816, 21.632]]}, "structure_relaxed_by_DFT": {"cell_angstrom": [[5.106, 6.475, 0.0], [-10.213, 6.475, 0.0], [0.0, 0.0, 27.132]], "elements": ["Si", "Si", "Si", "Si", "Si", "Si", "Ni", "Ni", "Ni", "Ni", "Ni", "Ni", "Ni", "Ni", "Ni", "Ni", "Ni", "Ni", "Si", "Si", "Si", "Si", "Si", "Si", "Si", "Si", "Si", "Si", "Si", "Si", "Ni", "Ni", "Ni", "Ni", "Ni", "Ni", "Ni", "Ni", "Ni", "Ni", "Ni", "Ni", "Si", "Si", "Si", "Si", "Si", "Si", "Si", "Si", "Si", "Si", "Si", "Si", "Ni", "Ni", "Ni", "Ni", "Ni", "Ni", "Ni", "Ni", "Ni", "Ni", "Ni", "Ni", "Si", "Si", "Si", "Si", "Si", "Si", "Pt", "Pt", "Pt", "Pt", "Pt", "Pt", "Pt", "Pt", "Pt", "Pt", "Pt", "Pt", "Pt", "Pt", "Pt", "Pt", "Pt", "Pt", "Pt", "Pt", "Pt", "Pt", "Pt", "Pt", "Pt", "Pt", "Pt", "Pt", "Pt", "Pt", "Pt", "Pt", "Pt", "Pt", "Pt", "Pt", "Pt", "Pt", "Pt", "Pt", "Pt", "Pt", "Pt", "Pt", "Pt", "Pt", "Pt", "Pt", "Pt", "Pt", "Pt", "Pt", "Pt", "Pt", "Pt", "Pt", "Pt", "Pt", "Pt", "Pt"], "positions_angstrom": [[-1.682, 9.286, 5.5], [-6.788, 9.286, 5.5], [-1.682, 2.811, 5.5], [-5.974, 6.049, 5.501], [4.239, 6.049, 5.501], [-0.868, 6.049, 5.501], [-5.103, 7.994, 6.281], [0.003, 1.52, 6.281], [0.003, 7.994, 6.281], [-2.553, 11.231, 6.278], [2.553, 4.756, 6.278], [-2.553, 4.756, 6.278], [-5.17, 4.122, 6.485], [-5.17, 10.596, 6.485], [-0.064, 4.122, 6.485], [-2.487, 7.359, 6.486], [-7.593, 7.359, 6.486], [2.62, 7.359, 6.486], [-9.283, 6.051, 7.211], [0.93, 6.051, 7.211], [-4.177, 6.051, 7.211], [-3.479, 9.289, 7.211], [1.627, 2.815, 7.211], [-3.479, 2.815, 7.211], [-6.713, 4.282, 8.248], [-6.713, 10.757, 8.248], [-1.606, 4.282, 8.248], [-0.946, 7.519, 8.248], [-6.053, 7.519, 8.248], [-0.946, 1.044, 8.248], [-5.066, 9.448, 8.989], [0.041, 2.973, 8.989], [0.041, 9.448, 8.989], [-7.7, 6.211, 8.989], [2.513, 6.211, 8.989], [-2.594, 6.211, 8.989], [-5.14, 5.64, 9.322], [-5.139, 12.123, 9.327], [-0.018, 5.636, 9.314], [-2.532, 8.884, 9.303], [-7.621, 8.886, 9.314], [-2.509, 2.423, 9.313], [-4.181, 7.567, 10.102], [-9.25, 7.573, 10.115], [0.962, 7.579, 10.046], [-3.509, 10.806, 10.128], [1.609, 4.315, 10.15], [-3.52, 4.321, 10.154], [-0.911, 9.164, 11.042], [-6.027, 9.13, 11.125], [-0.912, 2.674, 11.091], [-6.74, 5.903, 11.108], [3.477, 5.876, 11.106], [-1.625, 5.842, 11.044], [-5.051, 11.051, 11.917], [0.068, 4.618, 11.904], [-5.043, 4.611, 11.908], [-2.578, 7.842, 11.761], [-7.716, 7.855, 11.888], [2.502, 7.858, 11.813], [-2.497, 10.437, 12.088], [2.588, 3.995, 12.158], [-2.532, 3.948, 12.134], [-0.046, 7.196, 11.956], [-5.125, 7.178, 12.101], [-0.023, 0.71, 12.066], [-4.163, 9.093, 12.846], [0.813, 2.692, 12.86], [0.737, 9.118, 12.862], [-8.496, 5.921, 12.888], [1.677, 6.043, 12.844], [-3.23, 5.994, 12.859], [-6.313, 10.944, 14.495], [-4.676, 13.111, 14.71], [-7.336, 13.514, 14.597], [-10.082, 13.916, 14.577], [-2.838, 15.226, 14.636], [-5.67, 15.653, 14.723], [-8.297, 16.113, 14.752], [-11.07, 16.533, 14.443], [-3.576, 10.536, 14.623], [-3.978, 17.751, 14.697], [-6.674, 18.259, 14.49], [-9.464, 18.679, 14.802], [-1.875, 12.666, 14.657], [-7.671, 20.848, 14.493], [-0.219, 14.812, 14.695], [-5.118, 9.937, 16.957], [-3.421, 12.066, 17.003], [-6.159, 12.495, 16.978], [-8.882, 12.937, 16.982], [-1.714, 14.237, 17.006], [-4.43, 14.668, 17.02], [-7.163, 15.071, 17.027], [-9.906, 15.522, 16.956], [-12.598, 15.944, 16.916], [-2.729, 16.825, 16.976], [-5.489, 17.28, 16.988], [-8.186, 17.688, 17.021], [-10.933, 18.095, 17.016], [-6.498, 19.848, 16.914], [-9.195, 20.294, 17.014], [-3.901, 8.919, 19.267], [-2.199, 11.077, 19.267], [-4.922, 11.509, 19.267], [-7.646, 11.941, 19.267], [-0.496, 13.236, 19.267], [-3.22, 13.667, 19.267], [-5.943, 14.099, 19.267], [-8.667, 14.53, 19.267], [-11.39, 14.962, 19.267], [-1.518, 15.826, 19.267], [-4.241, 16.257, 19.267], [-6.965, 16.689, 19.267], [-9.688, 17.12, 19.267], [-5.262, 18.847, 19.267], [-7.986, 19.279, 19.267], [-6.397, 10.933, 21.534], [-4.695, 13.092, 21.534], [-7.418, 13.523, 21.534], [-10.142, 13.955, 21.534], [-2.993, 15.25, 21.534], [-5.716, 15.682, 21.534], [-8.44, 16.113, 21.534], [-11.163, 16.545, 21.534], [-3.674, 10.502, 21.534], [-4.014, 17.84, 21.534], [-6.738, 18.272, 21.534], [-9.461, 18.703, 21.534], [-1.972, 12.66, 21.534], [-7.759, 20.861, 21.534], [-0.27, 14.818, 21.534]]}, "notes_on_the_results": {"warnings": ["The ceramic itself would cleave for less than the work of adhesion, at 3.94 J/m².", "By PET-MAD's energies of known phases, these two would react, by 0.34 eV an atom. This is their contact before any new phase has grown."]}, "run_times": ["search of a film's placings with PET-MAD (132 atoms): 97 s on 16 vCPUs (AMD EPYC).", "r²SCAN+rVV10 relaxation of a slab, 5 runs (60 to 132 atoms): 59 to 675 s each on 16 vCPUs (AMD EPYC, Intel Xeon)."]}